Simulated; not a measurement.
{"formula": "Ga2Te2Se", "space_group": "Cc", "property": "band gap under pressure", "method": {"name": "r²SCAN+rVV10, from cells of slightly less and more volume with the shape and atoms relaxed, at 0 K", "program": "dft", "known_error": "In our tests of r²SCAN on nine mostly stiff crystals without moments, the gap's dE/d ln V was on average 1.0 eV from the measured one and its dE/dP 7 meV per GPa, though a soft crystal's error per GPa can be many times that."}, "notes": ["The slopes leave out spin–orbit coupling, which can change them.", "The remaining notes are on the crystal's structure and ground state.", "Without spin–orbit coupling, a narrow gap in r²SCAN+rVV10 of a compound of Sb, Te, Hg or Tl can be too wide as well as too narrow."], "caution": "Some of these results are doubtful; see the notes after them.", "values": {"gap_slope_with_pressure_meV_per_GPa": 18.0, "gap_slope_with_log_volume_eV": -0.51, "least_direct_gap_slope_with_log_volume_eV": -0.39, "hydrostatic_bulk_modulus_GPa": 28.2}, "measured": ["Measured on Ga2SeTe2 (defect zincblende, aperiodic 2D vacancy structures, F-43m): bulk modulus 38 GPa (powder, 300 K, high-pressure X-ray diffraction in diamond anvil cell).", "Measured on Ga2SeTe2 (defect zincblende, periodic 2D vacancy structures, F-43m): bulk modulus 45 GPa (powder, 300 K, high-pressure X-ray diffraction in diamond anvil cell).", "Measured on Ga2SeTe2 (defect zincblende, semi-periodic 2D vacancy structures, F-43m): bulk modulus 40.5 GPa (powder, 300 K, high-pressure X-ray diffraction in diamond anvil cell)."], "structure": {"cell": {"a": 12.217, "b": 7.265, "c": 7.649, "beta": 120.12}, "sites": [["Ga", "4a", 0, 0.0576, 0], ["Ga", "4a", 0.1741, 0.4068, 0.5036], ["Te", "4a", 0.0266, 0.4117, 0.1082], ["Te", "4a", 0.2167, 0.0955, 0.6778], ["Se", "4a", 0.3695, 0.4128, 0.1265]], "relaxed_in": "r²SCAN+rVV10", "starting_structure": "a calculated one from the Open Quantum Materials Database"}, "ground_state": {"method": "r²SCAN+rVV10", "program": "dft", "energy_above_hull_meV_per_atom": 30, "band_gap_eV": 1.04, "band_gap_with_spin_orbit_eV": 0.96, "magnetic_order": "none"}, "notes_on_the_results": {"notes": ["With 2% less and more volume (steps of 0.02 in ln V), and the shape and atoms relaxed, the pressure changes by +0.59 and −0.53 GPa, which is a bulk modulus of 28.2 GPa. Each 1% of volume changes a by 0.35%, b by 0.55% and c by 0.16%, and the angles too.", "The r²SCAN+rVV10 gap changes by +8 meV when squeezed and by −12 meV when stretched, so dE/d ln V is −0.51 eV and dE/dP is 18.0 meV per GPa.", "The least direct gap changes by +5 meV when squeezed and by −11 meV when stretched, so its dE/d ln V is −0.39 eV and its dE/dP is 13.9 meV per GPa. The two sides differ, so that slope is rough.", "A slope of under 1 eV in the volume is within the method's error, so even its sign is unsure.", "The remaining notes are on the crystal's structure and ground state.", "Another structure of this formula, one from OQMD in space group Cc too but with its atoms arranged differently, lies 15 meV per atom below the crystal."]}, "run_times": {"this_property": ["r²SCAN+rVV10 relaxation in a fixed cell, 9 runs (10 atoms, 135 k-points): from 17 s (3 steps) to 32 s (5 steps) on 16 vCPUs (AMD EPYC), summing to 3.7 min.", "r²SCAN+rVV10 single point with band energies, 3 runs (10 atoms, 36 k-points, bands at 25 k-points): 18 to 20 s each on 4 vCPUs (AMD EPYC), summing to 57 s.", "Together these used 62 vCPU-minutes."]}}